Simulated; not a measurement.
{"formula": "Tl2Ba2CuO6", "space_group": "Cmce", "property": "a calculation that gave no result", "of": {"calculation": "magnetocrystalline anisotropy", "settings": {"functional": "r2SCAN", "self-consistent": false}}, "method": {"name": "magnetocrystalline anisotropy, for the crystal as relaxed in r²SCAN+U (U = 3 eV on Cu)", "program": "dft"}, "notes": ["The remaining notes are on the crystal's structure and ground state.", "In our tests on ten oxides and oxychlorides of divalent Cu, the gap in r²SCAN with a U missed measured ones by 0.4 eV on average, and was from 1.0 too narrow to 0.4 too wide.", "r²SCAN+U can choose the wrong magnetic order, or give one to a crystal that really has none.", "Where Cu is beyond divalent, the gap and the moments can be false: r²SCAN with a U gave both to LaCuO₃, whose films are paramagnetic metals (Wang et al., arXiv:2504.07369, 2025)."], "structure": {"cell": {"a": 5.471, "b": 23.543, "c": 5.518}, "sites": [["Tl", "8f", 0, 0.2021, 0.0134], ["Ba", "8f", 0, 0.0802, 0.5008], ["Cu", "4a", 0, 0, 0], ["O", "8e", 0.25, 0, 0.25], ["O", "8f", 0, 0.1176, 0.0018], ["O", "8f", 0, 0.212, 0.46]], "relaxed_in": "r²SCAN+U (U = 3 eV on Cu)", "starting_structure": "a measured one from the Crystallography Open Database"}, "ground_state": {"method": "r²SCAN+U", "program": "dft", "energy_above_hull_meV_per_atom": 0, "magnetic_order": "antiferromagnetic"}, "notes_on_the_results": {"notes": ["The anisotropy is not settled, since r²SCAN loses the gap that the crystal has in its ground state; and since the spins' response to spin–orbit coupling could not be solved in second variation. The finest k-mesh has 100 points, with a smearing of 0.1 eV."]}, "run_times": {"this_calculation": ["r²SCAN single point with force-theorem magnetic anisotropy, stopped by an error (22 atoms, 60 k-points, spin-polarised): 50 s on 16 vCPUs (AMD EPYC).", "r²SCAN single point, 2 runs (22 atoms, spin-polarised): 35 s (60 k-points) and 42 s (100 k-points) on 16 vCPUs (AMD EPYC).", "pymatgen, Ewald sums of magnetic dipoles: 1 s on 4 vCPUs (AMD EPYC).", "Together these used 34 vCPU-minutes."]}}